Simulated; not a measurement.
{"step": "SiN(C(CH3)(NCH(CH3)2))(CH(CH3)2)* → iPr-amd* + Si*", "abbreviations": {"iPr-amd": "N,N'-diisopropylacetamidinate, C8H17N2"}, "face": "CoSi₂(111)", "about": "Part of a network of reactions for the thermal atomic layer deposition of CoSi2 on itself. The slab was cut from the crystal at rev-vdW-DF2's lattice (a = 5.349 Å), and is 10.7 Å thick, with its lowest 50% of atoms held and Si outermost. In rev-vdW-DF2 it had the lowest surface energy of 18 endings of 9 low-index faces that aren't polar, each in its smallest cell, at chemical potentials midway between those of the film's equilibria with its two neighbouring solids. In rev-vdW-DF2's tests of this slab with Cl, CO and an adatom, a finer k-mesh than the energies' moved an energy of adsorption by up to 0.02 eV (1.6%), a wider cell (where the site was the same) by 0.01 eV (1.2%), and more held layers by 0.09 eV (7.5%), where the percentages are of those energies' mean size.", "method": "Plane-wave PAW DFT in our DFT code. rev-vdW-DF2 made the structures and vibrations, from starts that learned potentials proposed, and r²SCAN+rVV10, optB88-vdW and RPBE are single points on those structures. optB88-vdW is close kin to rev-vdW-DF2, so their agreement shows little, and RPBE has no dispersion, so it binds large fragments too weakly. A star marks what is adsorbed. Each fragment is alone in its cell on a clean face, where a film that grows is crowded and rough. Energies are electronic, with no zero-point energy unless they say so. The slab is Co48Si96, with its lowest 72 atoms held, in a cell of 1.49 nm² by 30 Å, with a dipole correction. Its k-mesh is 2×2 shifted for structures and 3×3 shifted for energies, which are extrapolated from a Gaussian smearing of 0.2 eV. Each energy had a search for lower electronic states. rev-vdW-DF2's also tested for a magnet, and the other methods have spin only where it found one. Wavenumbers are with the slab held still, so by the reduced mass the stretch of a bond to one of its atoms is too low, by up to about half where that atom is much the lighter. Reactants and products are each at their lowest found, and apart, from runs that aren't among those timed here. Atoms count as bonded within 1.22 times the sum of their covalent radii plus 0.1 Å, and hollows of different stacking aren't told apart.", "search": "The learned potential PET-MAD began 18 scans and 40 guesses with the bonds half made, and refined the lowest, which it also tried at 24 other places. Another learned potential climbed from 32 copies of the lowest tops. DFT tried 4 of the lowest paths, and a lower one may exist. Moves between sites and conformers are taken to be faster than the step. One calculator jumped between all these structures, which is the likely cause of any warning on its trajectory's energy.", "known_errors": ["Against 15 barriers of small molecules on Ru, Rh, Ir and NiAl, derived from measurements (three are those of functionals that match molecular beams, one of them RPBE), the mean absolute error was 0.41 eV (46% of the mean size) in rev-vdW-DF2, 0.50 (55%) in r²SCAN+rVV10, 0.35 (39%) in optB88-vdW and 0.16 (18%) in RPBE. On average rev-vdW-DF2 put the 7 from the gas 0.56 eV (77%) too low, the 5 splittings on the surface 0.29 eV (31%) too low and the 3 recombinations 0.28 eV (22%) too high. In rev-vdW-DF2, 29 differences between them of over 0.2 eV (0.87 on average) were 58% off, and 86% had the right sign. So rev-vdW-DF2 missed our pass mark (0.2 eV and 25%, with differences under 50% off and 85% right in sign). RPBE met it. Trends between faces are barely tested. No measured case had a halogen, a precursor or a large ligand, or was on Mo or a silicide.", "A random 162 steps were searched again on PET-MAD alone, about three times as hard and from another seed. In rev-vdW-DF2 its top was over 0.1 eV lower (about 14% of a typical barrier) in 24, and that much higher in 11. Only 10 of the lower ones were converged saddles that lead to the products, and those were at most 0.5 eV lower.", "As a test of the program alone, VASP made r²SCAN+rVV10 single points on the same structures for 1099 steps of smaller fragments without spin. Its barriers differed from our DFT code's by a mean 0.004 eV (0.6% of their mean size), and by at most 0.03."], "outcome": "The top is a saddle that was converged on DFT's forces, with a negative curvature along its mode. DFT relaxations from its two sides gave the structures before and after it. Those could stop at 0.05 eV/Å, so either may be a shelf and no true minimum.", "top_above_the_reactants_eV": {"rev-vdW-DF2": 1.51, "r²SCAN+rVV10": 1.79, "optB88-vdW": 1.48, "RPBE": 2.06, "range": "0.58 eV, 34% of their mean size (0.31 eV without RPBE)"}, "reaction_energy_eV": {"rev-vdW-DF2": 0.52, "r²SCAN+rVV10": 0.56, "optB88-vdW": 0.55, "RPBE": 1.13, "range": "0.61 eV, 88% of their mean size (0.04 eV without RPBE)", "signs": "agree"}, "rates": {"about": "By transition-state theory, at kT/h over the highest in free energy of the top and the two sides, with no tunnelling, diffusion or count of equivalent paths. Where two fragments meet, a constant is per site, and is to be multiplied by both coverages. The adsorbate's atoms vibrate harmonically on a rigid slab, with imaginary modes and those under 50 cm⁻¹ raised to that, which understates the entropy of what is loosely bound.", "°C": [200, 300, 400], "forward": {"rev-vdW-DF2_zero_point_change_to_the_top_eV": -0.1, "rev-vdW-DF2_prefactor_over_the_top_at_300_°C_per_s": "4.5e+12", "log10_rate_constant_per_s": {"rev-vdW-DF2": [-2.5, 0.2, 2.1], "r²SCAN+rVV10": [-5.5, -2.3, 0.0], "optB88-vdW": [-2.2, 0.5, 2.3], "RPBE": [-8.4, -4.6, -2.0], "range": [6.2, 5.1, 4.3], "range_without_RPBE": [3.3, 2.8, 2.3]}}, "backward": {"rev-vdW-DF2_zero_point_change_to_the_top_eV": -0.04, "rev-vdW-DF2_prefactor_over_the_top_at_300_°C_per_s": "1.3e+13", "log10_rate_constant_per_s": {"rev-vdW-DF2": [2.9, 4.7, 6.0], "r²SCAN+rVV10": [0.3, 2.6, 4.2], "optB88-vdW": [3.5, 5.2, 6.4], "RPBE": [3.5, 5.2, 6.4], "range": [3.2, 2.6, 2.2], "range_without_RPBE": [3.2, 2.6, 2.2]}}}, "in_rev-vdW-DF2": {"apart": {"SiN(C(CH3)(NCH(CH3)2))(CH(CH3)2)*": "N to 1 Si; Si to 3 Co and 4 Si", "iPr-amd*": "N to 1 Si; N to 1 Co and 1 Si", "Si*": "Si to 3 Co and 4 Si"}, "along_the_path": {"before": {"eV_against_the_top_on_the_structures_mesh": -0.03, "parting_N17–Si18_Å": 2.06, "bonded": "N to 1 Co and 1 Si; Si to 1 Co and 2 Si"}, "top": {"eV_against_the_top_on_the_structures_mesh": 0.0, "parting_N17–Si18_Å": 2.45, "bonded": "N to 1 Co and 1 Si; Si to 2 Co and 4 Si"}, "after": {"eV_against_the_top_on_the_structures_mesh": -0.54, "parting_N17–Si18_Å": 3.23, "bonded": "N to 1 Co and 1 Si; N to 1 Si; Si to 3 Co and 4 Si"}}, "at_the_top": {"bonds_to_the_slab_Å": {"N6–Si(s)": [1.84], "N6–Co(s)": [2.21], "Si18–Si(s)": [2.45, 2.7, 2.74, 2.8], "Si18–Co(s)": [2.53, 2.73]}, "own_bonds_Å": {"C1–C5": 1.51, "C5–N6": 1.45, "N6–C7": 1.53, "C7–C9": 1.53, "C7–C13": 1.52, "C5–N17": 1.28, "N17–C19": 1.47, "C19–C21": 1.53, "C19–C25": 1.53}, "bader_charge_e": -0.26, "bader_charges_e": {"C1": 0.01, "C5": 0.97, "N6": -1.29, "C7": 0.27, "C9": 0.01, "C13": 0.02, "N17": -1.15, "Si18": 0.37, "C19": 0.34, "C21": 0.03, "C25": 0.02}, "work_function_eV": {"clean": 5.15, "with_it": 3.9}, "d_band_centre_of_the_bonded_atoms_when_clean_eV": -1.25, "largest_move_of_a_slab_atom_Å": 0.38, "wavenumbers_cm-1": "51i 50 63 74 90 95 114 141 150 161 184 187 198 227 235 244 253 262 271 289 312 381 399 428 462 512 548 591 663 767 793 869 878 898 905 917 930 938 1002 1014 1089 1100 1101 1109 1139 1150 1173 1265 1294 1325 1331 1341 1349 1350 1369 1369 1401 1416 1422 1425 1425 1430 1440 1444 1446 1450 1580 2905 2915 2931 2933 2935 2939 2940 2994 2998 3002 3003 3008 3010 3016 3020 3021 3057", "structure_Å": "C1 0.00 0.00 3.07; H2 0.09 1.10 3.02; H3 -0.04 -0.28 4.14; H4 -0.94 -0.29 2.59; C5 1.18 -0.65 2.40; N6 0.94 -1.76 1.51; C7 0.80 -3.05 2.33; H8 0.84 -3.84 1.56; C9 -0.55 -3.15 3.05; H10 -0.69 -4.19 3.37; H11 -1.38 -2.90 2.38; H12 -0.59 -2.51 3.94; C13 1.94 -3.30 3.31; H14 1.83 -4.32 3.70; H15 1.91 -2.60 4.16; H16 2.93 -3.23 2.84; N17 2.40 -0.34 2.63; Si18 4.12 -1.46 1.28; C19 2.77 0.60 3.71; H20 1.96 0.63 4.46; C21 4.04 0.09 4.38; H22 4.89 0.10 3.68; H23 4.30 0.74 5.23; H24 3.91 -0.94 4.75; C25 2.98 2.02 3.17; H26 3.81 2.04 2.44; H27 2.08 2.40 2.65; H28 3.22 2.70 4.00; Co(s) 2.18 -1.74 -0.32; Si(s) -0.19 -1.69 0.05; Si(s) 4.25 -1.76 -1.50; Co(s) 5.30 0.12 -0.61; Si(s) 3.26 -3.74 0.01; Si(s) 6.48 -1.77 0.01; Si(s) 3.14 0.33 -0.07"}}, "notes": ["Whatever has over nine atoms other than H is in a wider cell than the rest. Each energy is taken against its own cell's clean slab."], "run_times": ["a search for a fragment's poses with the learned potential PET-MAD (172 atoms): 1,720 s on 16 vCPUs (Intel Xeon).", "a search for a step's saddles with the learned potential PET-MAD (172 atoms): 4,289 s on 16 vCPUs (Intel Xeon).", "rev-vdW-DF2 search for a saddle and its ends in our DFT code, with the learned potential PET-MAD choosing the steps, 2 runs (172 atoms): 1,502 to 1,736 s each on 16 vCPUs (AMD EPYC, Intel Xeon).", "rev-vdW-DF2 relaxation of a slab in our DFT code (144 atoms): 66 s on 16 vCPUs (AMD EPYC).", "rev-vdW-DF2 single point on a slab in our DFT code, with a search for lower electronic states, 3 runs (144 to 172 atoms): 41 to 731 s each on 16 vCPUs (AMD EPYC).", "r²SCAN+rVV10 single point on a slab in our DFT code, with a search for lower electronic states, 2 runs (144 to 172 atoms): 256 to 772 s each on 16 vCPUs (AMD EPYC, Intel Xeon).", "optB88-vdW single point on a slab in our DFT code, with a search for lower electronic states, 2 runs (144 to 172 atoms): 76 to 144 s each on 16 vCPUs (AMD EPYC, Intel Xeon).", "RPBE single point on a slab in our DFT code, with a search for lower electronic states, 2 runs (144 to 172 atoms): 65 to 78 s each on 16 vCPUs (AMD EPYC).", "searches for saddles and their ends with a learned potential, and not DFT (172 atoms): 49 s on one shared H100.", "rev-vdW-DF2 force constants of an adsorbate by finite differences in our DFT code, 5 runs (172 atoms): 822 to 4,170 s each on 16 vCPUs (AMD EPYC, Intel Xeon)."]}